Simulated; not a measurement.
{"formula": "Cu2ZnSiS4", "space_group": "Pc", "property": "self-trapping of a carrier as a small polaron", "of": {"carrier": "electron"}, "method": {"name": "r²SCAN supercell at one k-point, searched from several distortions in PBEsol, with the carrier's self-interaction avoided by taking its energy from an orbital of the distorted, neutral cell and its forces from a run with a twentieth of it, and corrected for the cell's size", "program": "VASP 6.6.1, with our DFT code for the permittivities, and pydefect 0.10.1 for the correction", "known_error": "In 34 cases in oxides and halides, of which only three were free holes, it agreed with measurement on whether a carrier traps itself."}, "notes": ["A starting distortion around a single atom was calculated for Si and Cu, and for no other element.", "The remaining notes are on the crystal's structure and ground state.", "r²SCAN puts Cu's and Ag's filled d levels too high, so such a compound's gap is typically 0.6 to 1.1 eV too narrow, and can close."], "structure": {"cell": {"a": 6.112, "b": 6.368, "c": 9.575, "beta": 129.64}, "sites": [["Cu", "2a", 0, 0.1542, 0], ["Cu", "2a", 0.2458, 0.329, 0.7508], ["Zn", "2a", 0.747, 0.3254, 0.2467], ["Si", "2a", 0.5033, 0.1732, 0.499], ["S", "2a", 0.1566, 0.175, 0.5034], ["S", "2a", 0.3762, 0.3297, 0.2586], ["S", "2a", 0.6209, 0.1424, 0.9947], ["S", "2a", 0.8625, 0.3263, 0.7397]], "relaxed_in": "r²SCAN", "starting_structure": "a calculated one from the Materials Project"}, "values": {"trapping_energy_eV": 0.0}, "ground_state": {"method": "r²SCAN", "program": "our DFT code", "energy_above_hull_meV_per_atom": 0, "magnetic_order": "none"}, "notes_on_the_results": {"notes": ["The supercell has 64 atoms, and its images lie 11.5 Å apart. In that cell, at one mean-value k-point, away from Γ, VASP relaxed three starting distortions with PBEsol, and then with r²SCAN the two lowest that stayed localised. In r²SCAN, at that k-point, the undistorted cell's lowest empty orbital is 37% on S, 28% on Cu, 26% on Si and 9% on Zn, counting only what lies within spheres about the atoms, which would miss much of it if it is s-like. The electron's level is the energy of the lowest empty orbital of the distorted, neutral cell.", "A localised electron is only metastable, and costs 0.12 eV more than a free one at the conduction-band bottom. So the trapping energy is given as 0. Its level lies 0.52 eV below that edge, and the distortion costs 0.64 eV.", "25% of its orbital is on one Si, with 29% in all on two S and 6% on one Cu nearby. The Si's 4 bonds to S, of 2.14 Å, lengthen by between 0.07 and 0.13 Å.", "These energies already include pydefect's correction for the cell's small size, mostly for the ions' polarisation beyond it. It lowers the electron's energy by 0.06 eV and deepens its level by 0.12 eV, but those parts depend on the supercell, and only the totals belong to the crystal. The correction uses a high-frequency permittivity of 6.6 to 6.9 by axis, and a static permittivity of 8.5 to 9.0 by axis."]}, "run_times": {"this_property": ["Our DFT code, r²SCAN single point (16 atoms, 36 k-points): 18 s on 4 vCPUs (Intel Xeon Platinum 8488C).", "Our DFT code, r²SCAN DFPT Γ-point phonons, permittivity and Born charges with their ground state (16 atoms, 54 k-points, further k-points of its own for the field's response): 7.7 min on 4 vCPUs (Intel Xeon Platinum 8259CL).", "pydefect, finite-size charge corrections, 5 runs: 2 to 3 s each on 4 vCPUs (AMD EPYC), summing to 13 s."]}}